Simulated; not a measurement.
{"film": "amorphous Ga–Zn oxide (Ga:Zn = 2:1)", "defect": "one H in an oxygen vacancy", "method": "Plane-wave PAW DFT in VASP 6.6.1, with the potentials In_d, Ga_d_GW, Zn, O and H, at 450 eV, in a periodic amorphous cell of about 72 metal atoms, made self-consistent at the one k-point (¼, ¼, ¼). Each run begins with a rough one in PBEsol, which in a charged cell gives a BRMIX warning, as it starts from neutral atoms. Every run is a single point at a structure that r²SCAN relaxed in our DFT code, in a cell that a learned potential had quenched. A defect's structure is a minimum from a search about one site. It needn't be the lowest there, nor its charge the stable one. The cell has one defect for about 100 O, and a uniform background cancels any charge. Its O are matched to the perfect film's by the least movement, which also names any vacant site, and a distance from the defect is from the nearest of that site and its H. r²SCAN and LAK are meta-GGAs, and HSE06 is a screened hybrid. A quadrupole coupling, as NMR sees it, is C_Q = eQV_zz/h, where V_zz is the largest principal value in size of the electric field gradient at the nucleus, with the atoms at rest and no spin. η is that tensor's asymmetry, from 0 to 1, and near 1 the sign of C_Q means little. Q is 2.85783 for ²H, −25.58 for ¹⁷O, 772 for ¹¹⁵In, 107 for ⁷¹Ga and 122 for ⁶⁷Zn, in mb (Pyykkö, Mol. Phys. 116, 1328, 2018), the last good to 8%. The cores are frozen, so their polarisation is left out. The atoms described are any H, any hydroxyl's O, the nearest metal to any H on metal and, where electrons are trapped, the nearby metal or pair of metals whose spheres gain most s electrons in r²SCAN. Beside an H, those must also match the metals that hold the electrons in our DFT code. If that leaves no O or no metal, the most changed one is added, which is that within 4 Å whose 1s level the defect moves most, up or down. In, Ga and Zn count as bonded to O within 2.65, 2.35 and 2.5 Å, and to H within 2.45, 2.2 and 2.25, and H to O within 1.3.", "film's_making": "The film is modelled by 8 cubic, periodic and stoichiometric cells of 168 atoms, with no surface and no hydrogen of their own. A learned potential cooled each from a melt, at 10 K/ps from 1,900 to 700 K, at no pressure. r²SCAN relaxed the cells to zero pressure, though a cube keeps a shear stress of about 1 GPa, and aged them: it put a vacancy (neutral, and +2) or a proton at each O, or a hydride beside each metal atom, relaxed, undid that and relaxed again, and kept any form that was over 0.04 eV lower with no O–O or metal–metal bond. A wider search can still find lower ones. A sputtered or ALD film isn't made so, and its structure may differ.", "known_errors": "Against PySCF's r²SCAN with all electrons in 11 small molecules, the gradients at In, Ga and Zn were on average 10 to 12% too small with the usual potentials, and 2 to 4% with semicore ones, which free the next s and p shells. With either they were about 4% too small at O, and 3% too large at H. In four cells of amorphous InGaZnO₄, semicore potentials raised In's by 10%, Ga's by 9% and Zn's by 4%. No value here is corrected for that. In five defects' cells with the usual potentials, a cutoff of 600 eV or four k-points moved an element's in r²SCAN by under 1% on average. No larger cell was tried, and no second code has repeated a film.", "lab_check": "Against seven measured couplings of Zn, Ga and O in crystalline oxides and hydroxides, r²SCAN's median miss was 20%, which misses our bar of 15%, LAK's 20% and HSE06's 18%. r²SCAN's were 20 to 26% too small at three Ga, 43% at the one Zn, and up to 17% too large at three O. With semicore potentials, which we tried afterwards, its median miss was 18%. We found none at In or H, or in a film.", "series": "Quadrupole couplings: single H atoms in oxygen vacancies in amorphous Ga–Zn oxide (Ga:Zn = 2:1)", "cell": {"name": "cell 8, site 138", "atoms_with_no_defect": "Ga48 Zn24 O96", "side_Å": 12.94, "film's_density_g/cm³": 5.08}, "charge": "−1", "hydrogen_is": "H on metal", "metals_about_the_vacant_site_in_the_perfect_film": "Ga2Zn2", "atoms_within_4_Å_of_the_defect_or_described_below,_by_their_numbers_in_this_cell,_xyz_in_Å": "the vacant site: -0.21 0.15 0.12; H 167: 0.00 0.00 0.00; Ga 13: -0.38 -0.99 1.26; Ga 2: -0.17 -0.59 -1.80; O 113: -2.01 -0.05 1.67; Zn 48: -2.43 1.01 -0.05; O 148: -1.67 0.51 -1.74; O 103: 1.12 -1.86 -1.13; O 162: 0.99 -0.70 2.51; O 157: -0.77 -2.67 0.66; O 105: 2.87 0.36 -0.42; O 117: 0.18 2.28 2.26; O 85: 1.15 0.14 -3.03; Zn 68: 2.30 2.26 -0.35; Ga 17: 2.80 -1.23 -1.35; O 160: -0.99 -2.24 -2.27; Zn 63: -1.50 1.65 2.89; Zn 64: 1.60 1.18 2.93; Ga 12: -0.05 -3.37 -0.93; O 122: -2.79 2.73 0.89; O 73: -1.11 3.65 -1.28; Ga 39: 0.75 3.98 -0.87", "about_this_form": ["A wider search in r²SCAN has since found a lower form at this site and charge.", "Its H is bonded as at charge +1, and metals nearby trap the two further electrons. Except in Ga-rich films with no In, such forms nearly always lie over their site's form at +1 in HSE06, even with the Fermi level at the conduction edge.", "The film doesn't go back once this defect is undone, so its changes include a lasting rearrangement."], "nuclei": [{"nucleus": "²H of atom 167", "is": "an H on metal", "neighbours_(and_how_many_O_each_metal_has)": "Ga at 1.65 Å (3 O), Ga at 1.90 Å (4 O); nearest O at 2.45 and 2.47 Å", "C_Q_MHz": {"r²SCAN": 0.062, "LAK": 0.064, "HSE06": 0.064}, "η": {"r²SCAN": 0.27, "LAK": 0.27, "HSE06": 0.29}}, {"nucleus": "¹⁷O of atom 73", "is": "the most changed O within 4 Å", "neighbours_(and_how_many_O_each_metal_has)": "Ga at 1.83 Å (4 O), Ga at 1.88 Å (4 O), Ga at 1.94 Å (3 O)", "from_the_defect_Å": 3.88, "in_the_perfect_film": "Ga at 1.84 Å (4 O), Ga at 1.86 Å (4 O), Ga at 1.91 Å (4 O)", "moved_from_there_Å": 0.35, "in_the_perfect_film_in_r²SCAN": {"C_Q_MHz": 5.2, "η": 0.51}, "C_Q_MHz": {"r²SCAN": 5.73, "LAK": 5.44, "HSE06": 5.85}, "η": {"r²SCAN": 0.16, "LAK": 0.15, "HSE06": 0.16}}, {"nucleus": "⁷¹Ga of atom 13", "is": "the nearest metal to an H on metal", "neighbours": "O at 1.83, 1.87 and 1.92 Å; H at 1.65 Å; nearest metal Ga at 3.09 Å", "from_the_defect_Å": 1.62, "in_the_perfect_film": "O at 1.84, 1.88, 1.93 and 1.95 Å; nearest metal Zn at 2.97 Å", "moved_from_there_Å": 0.34, "in_the_perfect_film_in_r²SCAN": {"C_Q_MHz": 15.5, "η": 0.66}, "C_Q_MHz": {"r²SCAN": 12.9, "LAK": 12.9, "HSE06": 13.2}, "η": {"r²SCAN": 0.82, "LAK": 0.81, "HSE06": 0.85}}, {"nucleus": "⁶⁷Zn of atom 68", "is": "a metal with a share of the trapped electrons", "neighbours": "O at 1.99, 2.10 and 2.35 Å; nearest metal Ga at 2.37 Å", "from_the_defect_Å": 3.24, "in_the_perfect_film": "O at 1.93, 1.97, 1.98, 2.27 and 2.37 Å; nearest metal Zn at 2.83 Å", "moved_from_there_Å": 1.67, "s_electrons_gained_in_r²SCAN": 0.15, "in_the_perfect_film_in_r²SCAN": {"C_Q_MHz": 31.6, "η": 0.27}, "C_Q_MHz": {"r²SCAN": -30.5, "LAK": -31.3, "HSE06": -32.4}, "η": {"r²SCAN": 0.79, "LAK": 0.78, "HSE06": 0.75}}, {"nucleus": "⁷¹Ga of atom 39", "is": "a metal with a share of the trapped electrons", "neighbours": "O at 1.91, 1.93 and 1.94 Å; nearest metal Zn at 2.37 Å", "from_the_defect_Å": 4.08, "in_the_perfect_film": "O at 1.81, 1.83, 1.86 and 1.90 Å; nearest metal Ga at 3.06 Å", "moved_from_there_Å": 0.44, "s_electrons_gained_in_r²SCAN": 0.13, "in_the_perfect_film_in_r²SCAN": {"C_Q_MHz": -9.1, "η": 0.77}, "C_Q_MHz": {"r²SCAN": -30.8, "LAK": -31.9, "HSE06": -32.4}, "η": {"r²SCAN": 0.5, "LAK": 0.48, "HSE06": 0.48}}], "other_atoms_within_4_Å": {"columns": "the atom (and its neighbours), its distance from the defect in Å, C_Q in MHz in the perfect film in r²SCAN, the same here in r²SCAN, LAK and HSE06, and η here in r²SCAN", "rows": ["Ga 2 (4 O and 1 H, was 5 O) 1.90 -16.3 -22.9 -23.1 -24.1 0.87", "O 113 (GaZn3, was Ga2Zn3) 2.38 1.89 -1.61 -1.58 -1.65 0.40", "Zn 48 (4 O) 2.39 26.1 -23.2 -23.5 -24.2 0.64", "O 148 (GaZn2) 2.39 5.19 6.15 5.73 6.31 0.40", "O 103 (Ga3) 2.45 4.89 5.07 4.70 5.28 0.39", "O 162 (Ga2Zn) 2.79 4.75 4.93 4.63 5.11 0.87", "O 157 (Ga2Zn) 2.85 5.28 5.41 5.02 5.63 0.70", "O 105 (Ga2Zn) 2.93 5.17 5.53 5.22 5.68 0.18", "O 117 (GaZn2, was GaZn3) 3.05 2.65 4.08 3.75 4.26 0.55", "O 85 (Ga3) 3.24 6.27 6.27 5.98 6.43 0.20", "Ga 17 (4 O) 3.34 14.7 12.4 12.6 12.7 0.38", "O 160 (Ga3) 3.34 4.71 4.83 4.38 5.05 0.28", "Zn 63 (4 O) 3.41 20.4 18.5 18.8 18.9 0.61", "Zn 64 (4 O) 3.50 -20.0 14.1 14.3 -14.5 0.99", "Ga 12 (5 O) 3.50 -11.5 -11.3 -11.5 -11.8 0.96", "O 122 (Ga2Zn) 3.73 5.20 4.62 4.36 4.80 0.29"]}, "run_times": ["r²SCAN ground state, with core levels and field gradients, in VASP, 2 runs (168 atoms): 619 to 736 s each on 16 vCPUs (AMD EPYC).", "LAK ground state, with core levels and field gradients, in VASP (168 atoms): 626 s on 16 vCPUs (AMD EPYC).", "HSE06 ground state, with core levels and field gradients, in VASP (168 atoms): 2,307 s on 16 vCPUs (Intel Xeon)."]}